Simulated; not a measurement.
{"formula": "CuS2", "space_group": "Pnnm", "property": "phonon spectrum", "method": {"name": "harmonic phonons by finite displacements in r²SCAN", "program": "The DFT code for the forces and phonopy 4.13 for the interpolation, with our own scripts for the force constants and sums", "known_error": "In our tests on crystals that r²SCAN makes metals without moments, the entropy at 298 K was typically 2% from the measured one and at worst 13% too low (13 crystals), the highest optical frequency at Γ, without any longitudinal shift, typically 4% and at worst 14% (14), and the zone's boundary wasn't tested."}, "notes": ["The force constants are from frozen waves at 9 distinct wavevectors, on a superlattice that is at least 11 Å across.", "The electrons are smeared by 0.15 eV, which weakens any anomaly that comes from the Fermi surface.", "The sums over the modes are given whether or not the crystal survives to each temperature, and leave out anharmonicity, thermal expansion and the electrons' part.", "The k-points can move a metal's low modes far: in our tests a denser mesh raised one by half in one metal, and made a large imaginary one real in another.", "An instability that the Fermi surface causes between the calculated wavevectors could be missed, as could a weak one to a uniform strain.", "The Debye temperature is that of a Debye spectrum with the same mean frequency, and can lie far from the usual one, which rests on the sound waves.", "The dispersion's lines are in the reciprocal axes of the conventional cell, and run from Γ up to the wave that doubles the primitive cell. A point with * is interpolated, which is least sure for the lowest branches, and can make a real mode imaginary.", "Wavevectors q are in the reciprocal axes of the conventional cell."], "structure": {"cell": {"a": 4.701, "b": 5.824, "c": 3.588}, "sites": [["Cu", "2a", 0, 0, 0], ["S", "4g", 0.1722, 0.3956, 0]], "relaxed_in": "r²SCAN", "starting_structure": "a calculated one from the Materials Project"}, "values": {"has_imaginary_modes": false, "highest_frequency_cm-1": 523, "optical_frequencies_at_gamma_cm-1": [89, 116, 123, 170, 172, 175, 183, 206, 207, 216, 228, 260, 293, 521, 523], "frequencies_at_zone_boundary_cm-1": {"q = (0, 1/2, 0)": [69, 69, 87, 87, 112, 112, 178, 178, 189, 189, 190, 190, 197, 197, 272, 272, 521, 521], "q = (1/2, 0, 0)": [72, 72, 95, 95, 110, 110, 118, 118, 187, 187, 204, 204, 233, 233, 275, 275, 509, 509], "q = (0, 1/2, 1/2)": [76, 76, 94, 94, 100, 100, 137, 137, 144, 144, 240, 240, 253, 253, 269, 269, 510, 510], "q = (1/2, 1/2, 0)": [77, 77, 96, 96, 104, 104, 126, 126, 126, 126, 233, 233, 238, 238, 254, 254, 502, 502], "q = (1/2, 0, 1/2)": [87, 87, 106, 106, 129, 129, 180, 180, 208, 208, 238, 238, 256, 256, 263, 263, 509, 509], "q = (0, 0, 1/2)": [93, 93, 105, 105, 134, 134, 137, 137, 191, 191, 201, 201, 259, 259, 265, 265, 514, 514], "q = (1/2, 1/2, 1/2)": [96, 96, 112, 112, 126, 126, 169, 169, 217, 217, 223, 223, 251, 251, 273, 273, 507, 507]}, "dispersion_cm-1": {"(ζ, 0, 0)": {"ζ = 0": [0, 0, 0, 89, 116, 123, 170, 172, 175, 183, 206, 207, 216, 228, 260, 293, 521, 523], "ζ = 1/8*": [18, 29, 49, 84, 116, 121, 160, 170, 173, 178, 210, 213, 215, 228, 258, 294, 519, 521], "ζ = 1/4*": [39, 55, 75, 88, 116, 117, 135, 161, 173, 176, 207, 218, 226, 227, 255, 294, 514, 517], "ζ = 3/8*": [61, 69, 78, 107, 111, 112, 118, 135, 180, 182, 202, 216, 227, 233, 261, 288, 510, 511], "ζ = 1/2": [72, 72, 95, 95, 110, 110, 118, 118, 187, 187, 204, 204, 233, 233, 275, 275, 509, 509]}, "(0, ζ, 0)": {"ζ = 0": [0, 0, 0, 89, 116, 123, 170, 172, 175, 183, 206, 207, 216, 228, 260, 293, 521, 523], "ζ = 1/8*": [21, 25, 36, 87, 114, 122, 169, 170, 175, 184, 205, 206, 211, 235, 254, 292, 521, 523], "ζ = 1/4*": [40, 49, 70, 84, 109, 120, 164, 173, 178, 188, 202, 203, 204, 236, 247, 288, 521, 522], "ζ = 3/8*": [56, 70, 78, 95, 103, 117, 165, 177, 183, 193, 195, 197, 201, 211, 261, 282, 521, 522], "ζ = 1/2": [69, 69, 87, 87, 112, 112, 178, 178, 189, 189, 190, 190, 197, 197, 272, 272, 521, 521]}, "(0, 0, ζ)": {"ζ = 0": [0, 0, 0, 89, 116, 123, 170, 172, 175, 183, 206, 207, 216, 228, 260, 293, 521, 523], "ζ = 1/8*": [27, 34, 56, 99, 115, 121, 161, 168, 169, 195, 204, 211, 215, 233, 257, 290, 520, 522], "ζ = 1/4*": [55, 62, 106, 114, 116, 117, 144, 160, 171, 188, 201, 225, 232, 245, 246, 282, 517, 519], "ζ = 3/8*": [81, 81, 109, 111, 129, 132, 132, 161, 170, 182, 200, 224, 249, 252, 256, 273, 514, 516], "ζ = 1/2": [93, 93, 105, 105, 134, 134, 137, 137, 191, 191, 201, 201, 259, 259, 265, 265, 514, 514]}}, "density_of_states": {"bin_width_cm-1": 40, "percent_of_modes": [0, 5, 23, 15, 12, 17, 16, 1, 0, 0, 0, 0, 11, 1]}, "mean_frequency_cm-1": 207, "mean_frequency_by_element_cm-1": {"Cu": 117, "S": 252}, "debye_temperature_of_the_mean_frequency_K": 396, "widest_gap_cm-1": 208, "branch_groups": [{"branches": 16, "range_cm-1": [0, 294], "kinetic_energy_percent": {"S": 63, "Cu": 37}}, {"branches": 2, "range_cm-1": [502, 523], "kinetic_energy_percent": {"S": 100}}], "zero_point_energy_meV_per_atom": 38.4, "vibrational_free_energy_meV_per_atom": {"50 K": 38, "100 K": 35, "200 K": 18, "298 K": -8, "600 K": -131, "1000 K": -353}, "vibrational_entropy_J_per_K_mol_atoms": {"50 K": 2.6, "100 K": 9.5, "200 K": 21.6, "298 K": 30.3, "600 K": 46.7, "1000 K": 59.3}, "isochoric_heat_capacity_J_per_K_mol_atoms": {"50 K": 6.1, "100 K": 14.0, "200 K": 20.4, "298 K": 22.5, "600 K": 24.3, "1000 K": 24.7}, "isochoric_specific_heat_at_298_K_J_per_g_K": 0.53, "mean_on_site_force_constant_N_per_m": {"Cu": 57, "S": 150}, "rms_displacement_along_one_axis_at_298_K_Å": {"Cu": 0.109, "S": 0.094}, "rms_displacement_along_one_axis_at_0_K_Å": {"Cu": 0.05, "S": 0.052}, "rms_displacement_by_axis_at_298_K_Å": {"Cu": {"a": 0.108, "b": 0.11, "c": 0.107}, "S": {"a": 0.088, "b": 0.089, "c": 0.104}}}, "measured": ["Measured on CuS2 (Pa-3): Debye temperature 388 K (calorimetric, low-temperature specific heat).", "Measured on CuS2 (Pa-3): highest zone-centre phonon 512 cm⁻¹ (powder, Raman scattering in a diamond anvil cell)."], "ground_state": {"method": "r²SCAN", "program": "dft", "energy_above_hull_meV_per_atom": 7, "magnetic_order": "none"}, "notes_on_the_results": {"notes": ["The zone's boundary is listed only where a wave doubles the cell. The softest mode there has 65% of its kinetic energy on Cu and 35% on S, and moves the atoms mostly along c. Cu moves furthest."]}, "run_times": {"this_property": ["r²SCAN single point (6 atoms, 1,152 k-points): 21 s on 4 vCPUs (Intel Xeon).", "r²SCAN single point, 39 runs: from 9 s (6 atoms, 1,152 k-points) to 2.4 min (24 atoms, 288 k-points) on 16 vCPUs, summing to 34 min.", "phonopy, phonon spectrum and thermal properties from given force constants (6 atoms): 2 s on 4 vCPUs (AMD EPYC).", "phonopy, phonon density of states from given force constants (6 atoms): 2 s on 4 vCPUs (AMD EPYC).", "phonopy, phonon dispersion from given force constants (6 atoms): 2 s on 4 vCPUs (AMD EPYC).", "Together these used 9.1 vCPU-hours."]}}